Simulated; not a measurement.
{"what": "Modifying a surface, as before an etch: added O, on bare Ge(100), with buckled dimers (p(2×2))", "coverage": "24 O atoms in the cell, which is 18.8 per nm², or 3 for each (1×1) cell of the unreconstructed face", "series": "The coverage changes, through 1, 2, 4, 8, 12, 16 and 24 in the cell.", "method": "Plane-wave PAW DFT in our DFT code, with a smooth cutoff centred on 570 eV, a Γ-centred 3×3 mesh, a dipole correction, and Gaussian smearing of 0.02 eV, extrapolated to zero. Slabs and gases were relaxed in r²SCAN+rVV10. RPBE, rev-vdW-DF2 and HSE06 are single points on the r²SCAN+rVV10 structures and lattice, and of those only rev-vdW-DF2 has dispersion. The cell keeps the untreated lattice, so a modified layer can be strained. Energies have no zero-point, thermal or spin–orbit terms, and none is a barrier. Each slab's energy had a search for lower electronic states, spin-polarised ones included (a lighter one in HSE06). Each gas is the lowest of a few shapes, in each functional's own lowest spin, which needn't be the measured ground state.", "starting_surface": "Ge₅₆H₁₆, over 128.0 Å². The slab was cut from the bulk crystal, with 7 atomic layers and an H-capped back. The lowest 2 layers and their H are held. The p(2×2) buckling stands in for the real face's closely related c(4×2).", "search": "Basin hopping with short anneals, on the learned potentials PET-MAD-XS and PET-MAD-S (1.6), which have no spin, tried 15,293 structures, with the added atoms on the surface, in its bonds and beneath it. From the lowest, 200 more were tried on another learned potential. The surface's own atoms could move, but none was added or lost. A structure didn't count if a molecule had come off, if two like added atoms had bonded, if one lay among the held atoms, or if it stood over 6 Å above the starting top. DFT calculated 19 of them and relaxed 13, with PET-MAD-S choosing the optimiser's steps. The lowest in this cell needn't be the real surface's form, nor one that it can reach.", "known_errors": "This kind's check against measurements passed for structures, and missed for energies and levels. In r²SCAN+rVV10, 25 bond lengths of adatoms on metals, Si and Ge were off by a mean 1.3% (0.03 Å), and the commonest site was right in all 30 layers, though for I on Ni(100) the lowest structure was a rebuilt one, and not the measured overlayer. It overbound H, O, Cl and I on metals by a mean 12% of the bond to the free atom (0.41 eV in 14 cases, against a mark of 8%), and by 28% in the four with a halogen. On those 14, rev-vdW-DF2 erred by 12% and RPBE by 5%. They take the lowest calculated coverage, which can be below the measured one. In r²SCAN+rVV10, eight changes of a work function, ionisation energy or electron affinity were off by a mean 38% (0.51 eV, against a mark of 25%), and 11 of 12 measured signs were right. The largest error was 87% (2.6 eV), for O on diamond, where the search found a rebuilt layer that the real surface needn't have. No binding energy was checked on a semiconductor. Against nine measured enthalpies of reactions among main-group gases, the bare electronic energies were off by a mean 2% (0.16 eV) in r²SCAN+rVV10, 8% in RPBE, 5% in rev-vdW-DF2 and 2% in HSE06. Against four of tungsten's fluorides, which also lack spin–orbit coupling, r²SCAN+rVV10 overbound by a mean 7% (0.9 eV). Removal energies haven't been checked against measurements, and aren't etch rates. They can jump by several eV between coverages, with how well the hole heals. Of about 1,600 whose remaining atoms another calculation also reached, a fifth were over 10% lower with the rest in its lowest known form. RPBE's removal energies can be far below the others'. In one test each on Si, TiN and HfO₂, relaxing the slabs in RPBE at its own volume raised them by 1, 5 and 19% (up to 0.65 eV), which closed under a fifth of that difference. A second search, twice as hard and from another seed, ended over 0.05 eV a cell above or below the first in 3 of 78 plain overlayers, and in 33 of 76 rebuilt layers. Those 33 differed by a median 3% of the mean reaction energy (0.04 eV), and four by over 10%. On the same structures and one k-point, VASP differed from our DFT code by a mean 0.7% in both 173 reaction energies (0.01 eV) and 100 removal energies (0.03 eV). Lower structures can still have been missed. A rebuilt layer's shift of levels depends on the structure that its search ended in, which all the methods share. In 76 such layers a second search moved it by a mean 22% (0.24 eV) in r²SCAN+rVV10, and by up to 2 eV, with a change of sign. It moved 78 plain overlayers' shifts by a mean 4%, and seven of those by 0.05 to 0.5 eV.", "lowest_structure_in_r²SCAN+rVV10": "Back bonds broken in the cell: 24. Added atoms that lie beneath a neighbour: 12. Atoms other than H, N, O, S and halogens that lie over 1.2 Å from the starting places that they best match: 8 Ge (up to 4.6 Å; 4 lifted by over 1.5 Å, and at most 4.0). With so many moved, another matching of the atoms could give far fewer broken and new bonds. New bonds among the surface's own atoms: 2 Ge–Ge.", "reaction_energies_eV (negative is downhill)": [{"reaction": "1/2 O₂(g) → O(surface)", "mean_from_the_starting_surface": {"r²SCAN+rVV10": -2.74, "RPBE": -2.25, "rev-vdW-DF2": -2.57, "HSE06": -2.58}, "methods_on_its_sign": "they agree", "mean_from_16_to_24_in_the_cell": {"r²SCAN+rVV10": -2.65, "RPBE": -2.12, "rev-vdW-DF2": -2.42, "HSE06": -2.49}}, {"reaction": "O(g) → O(surface)", "mean_from_the_starting_surface": {"r²SCAN+rVV10": -5.57, "RPBE": -5.15, "rev-vdW-DF2": -5.65, "HSE06": -5.29}, "methods_on_its_sign": "they agree"}, {"reaction": "H₂O(g) → O(surface) + H₂(g)", "mean_from_the_starting_surface": {"r²SCAN+rVV10": -0.26, "RPBE": 0.11, "rev-vdW-DF2": -0.14, "HSE06": 0.04}, "methods_on_its_sign": "they disagree, though the two with dispersion agree"}], "taking_off_an_atom": {"about": "The energy to take one atom of the surface into the gas, alone or with ligands from within 5 Å. PET-MAD-S ranked up to 12 unlike atoms that have enough within that reach, mostly with only their own and the nearest others, and DFT relaxed what the easiest of those left behind. That had no further search, so each value is an upper bound on its reaction's energy in this cell. A lone atom was taken from a modified site. Bonds and moves are net changes, since a like atom can drop into the hole. Only these products were tried.", "from_this_surface": [{"leaves_as": "Ge(g)", "its_unpaired_electrons_in_r²SCAN+rVV10": 2, "energy_eV": {"r²SCAN+rVV10": 4.19, "RPBE": 3.92, "rev-vdW-DF2": 4.29, "HSE06": 3.99}, "methods_on_the_sign": "they agree", "bonds_cut": {"Ge–Ge": 1, "Ge–O": 3}, "net_bonds_gained_by_the_rest": {"Ge–O": 3}, "atoms_tried": 6, "largest_move_of_the_rest_Å": 2.02}, {"leaves_as": "GeO(g)", "its_unpaired_electrons_in_r²SCAN+rVV10": 0, "energy_eV": {"r²SCAN+rVV10": 3.61, "RPBE": 2.67, "rev-vdW-DF2": 3.12, "HSE06": 3.47}, "methods_on_the_sign": "they agree", "bonds_cut": {"Ge–Ge": 1, "Ge–O": 3}, "net_bonds_gained_by_the_rest": {"Ge–Ge": 1, "Ge–O": 2}, "its_ligands": "It had 1 of its 1 ligand already.", "atoms_tried": 6, "largest_move_of_the_rest_Å": 2.02}], "from_the_starting_surface": [{"leaves_as": "Ge(g)", "its_unpaired_electrons_in_r²SCAN+rVV10": 2, "energy_eV": {"r²SCAN+rVV10": 5.17, "RPBE": 4.04, "rev-vdW-DF2": 4.58, "HSE06": 4.93}, "methods_on_the_sign": "they agree", "bonds_cut": {"Ge–Ge": 3}, "atoms_tried": 4, "largest_move_of_the_rest_Å": 0.74}]}, "the_modified_layer": {"about": "All in r²SCAN+rVV10, as means over each group. For the surface's own atoms, two numbers are the values before and after the modification. Bonds are judged by distance. A back bond joins two of the starting surface's atoms, other than H and terminal groups, and counts as broken once it's 25% longer or another atom has gone into it. ICOHP (more negative for a stronger covalent bond, and not a bond energy) and the bond order ICOBI come from our DFT code's own, still provisional projection, and compare only between bonds of the same elements. Bader's charges are left out where their basins are in doubt. Löwdin's depend on the projection, and show only trends.", "added_atoms": [{"atoms": "12 O, bonded to 2 Ge, with at least one of those over 0.6 Å above it", "height_over_those_Å": -0.08, "Bader_charge_e": -1.28, "Löwdin_charge_e": -0.75, "O–Ge": {"length_Å": 1.773, "range_Å": [1.73, 1.8], "ICOHP_eV": -7.47, "ICOBI": 0.78}}, {"atoms": "12 O, bonded to 2 Ge", "height_over_those_Å": 0.64, "Bader_charge_e": -1.27, "Löwdin_charge_e": -0.74, "O–Ge": {"length_Å": 1.764, "range_Å": [1.72, 1.81], "ICOHP_eV": -7.71, "ICOBI": 0.79}}], "lowest_and_highest_added_atom_over_the_starting_top_Å": [-1.86, 2.19], "mean_distance_to_the_nearest_like_added_atom_Å": {"O": 2.76}, "the_surface's_atoms": [{"atoms": "4 Ge, bonded to 1 O of the added atoms", "rise_Å": -0.07, "Bader_charge_e": [-0.05, 0.72], "change_of_Löwdin_charge_e": 0.5, "back_bonds_an_atom": {"before": 4.0, "kept": 2.5, "broken": 1.5, "new": {"Ge": 0.5}}, "kept_back_bonds": {"to": "Ge", "length_Å": [2.457, 2.458], "ICOHP_eV": [-5.11, -5.2], "ICOBI": [0.861, 0.827]}}, {"atoms": "2 Ge, bonded to 2 O of the added atoms", "rise_Å": -0.22, "Bader_charge_e": [-0.06, 1.24], "change_of_Löwdin_charge_e": 0.91, "back_bonds_an_atom": {"before": 4.0, "kept": 2.0, "broken": 2.0}, "kept_back_bonds": {"to": "Ge", "length_Å": [2.486, 2.415], "ICOHP_eV": [-4.8, -5.51], "ICOBI": [0.828, 0.837]}}, {"atoms": "2 lifted Ge, bonded to 2 O of the added atoms", "rise_Å": 3.99, "Bader_charge_e": [-0.06, 1.4], "change_of_Löwdin_charge_e": 0.95, "back_bonds_an_atom": {"before": 4.0, "kept": 0.0, "broken": 4.0}}, {"atoms": "4 Ge, bonded to 3 O of the added atoms", "rise_Å": 0.39, "Bader_charge_e": [-0.01, 1.83], "change_of_Löwdin_charge_e": 1.16, "back_bonds_an_atom": {"before": 3.5, "kept": 1.0, "broken": 2.5}, "kept_back_bonds": {"to": "Ge", "length_Å": [2.461, 2.462], "ICOHP_eV": [-5.25, -5.26], "ICOBI": [0.899, 0.787]}}, {"atoms": "4 Ge, bonded to 4 O of the added atoms", "rise_Å": 0.54, "Bader_charge_e": [0.1, 2.52], "change_of_Löwdin_charge_e": 1.72, "back_bonds_an_atom": {"before": 3.0, "kept": 0.0, "broken": 3.0}}, {"atoms": "2 lifted Ge, bonded to 4 O of the added atoms", "rise_Å": 2.11, "Bader_charge_e": [0.03, 2.54], "change_of_Löwdin_charge_e": 1.44, "back_bonds_an_atom": {"before": 3.0, "kept": 0.0, "broken": 3.0}}], "broken_back_bonds_in_the_cell": 24}, "levels_eV": {"about": "The edges are the highest filled and lowest empty levels on the mesh, from the vacuum over the top face. The whole slab's are often states of its untreated back. They are a thin slab's, which may be surface states, and aren't the bulk's ionisation energy or electron affinity.", "edges": {"r²SCAN+rVV10": {"before": {"whole_slab": [-4.97, -4.65]}, "after": {"whole_slab": [-6.09, -4.64]}}, "HSE06": {"before": {"whole_slab": [-5.07, -4.41]}, "after": {"whole_slab": [-6.36, -4.47]}}}, "rise_of_the_vacuum_level_over_the_held_atoms'_potential": {"r²SCAN+rVV10": 1.01, "RPBE": 0.98, "rev-vdW-DF2": 1.07, "HSE06": 1.15}}, "other_structures": {"others_that_r²SCAN+rVV10_relaxed_to_within_0.01_to_0.2_eV_a_cell": 1}, "structure": {"about": "Relaxed in r²SCAN+rVV10, in Cartesian Å, and without its 40 deepest atoms.", "cell": [[11.313, 0.0, 0.0], [0.0, 11.313, 0.0], [0.0, 0.0, 29.0]], "added": ["O 4.38 0.16 13.87", "O 10.04 5.82 13.87", "O 0.55 3.57 13.42", "O 6.21 9.22 13.42", "O 8.93 8.41 13.39", "O 3.27 2.76 13.39", "O 3.46 8.85 13.17", "O 9.12 3.19 13.17", "O 6.48 3.76 12.21", "O 0.82 9.41 12.21", "O 7.54 1.04 12.05", "O 1.88 6.70 12.05", "O 1.51 1.37 11.69", "O 7.17 7.02 11.69", "O 9.93 11.00 11.52", "O 4.28 5.34 11.52", "O 4.77 10.59 11.28", "O 10.43 4.93 11.28", "O 7.59 9.63 11.02", "O 1.94 3.98 11.02", "O 2.84 8.66 10.35", "O 8.50 3.01 10.35", "O 5.24 3.16 9.82", "O 10.90 8.82 9.82"], "others": ["Ge 4.73 1.93 14.05", "Ge 10.39 7.59 14.05", "Ge 4.73 10.05 12.96", "Ge 10.39 4.40 12.96", "Ge 1.85 2.92 12.43", "Ge 7.51 8.58 12.43", "Ge 2.25 8.41 12.00", "Ge 7.90 2.76 12.00", "Ge 8.31 11.24 10.88", "Ge 2.65 5.58 10.88", "Ge 5.70 4.56 10.82", "Ge 0.04 10.22 10.82", "Ge 1.23 0.92 9.99", "Ge 6.88 6.57 9.99", "Ge 4.18 9.75 9.84", "Ge 9.84 4.09 9.84", "Ge 5.73 8.32 8.65", "Ge 0.07 2.66 8.65", "Ge 2.24 6.23 8.55", "Ge 7.90 0.57 8.55", "Ge 2.97 0.06 8.52", "Ge 8.63 5.71 8.52", "Ge 6.11 2.48 8.40", "Ge 0.45 8.14 8.40", "Ge 7.06 9.91 7.28", "Ge 1.40 4.25 7.27", "Ge 4.17 7.08 7.22", "Ge 9.83 1.42 7.22", "Ge 1.52 9.95 7.14", "Ge 7.17 4.29 7.14", "Ge 4.32 1.46 7.10", "Ge 9.98 7.11 7.10"]}, "run_times": ["r²SCAN+rVV10 relaxation of the starting surface in our DFT code, with other functionals' single points (72 atoms): 644 s on 16 vCPUs (AMD EPYC).", "r²SCAN+rVV10 relaxations of a gas in our DFT code, with other functionals' single points, 6 runs (1 to 3 atoms): 29 to 800 s each on 8 vCPUs (AMD EPYC).", "relaxations with the treatment undone, on the learned potential PET-MAD-S (1.6): 29 s on 16 vCPUs (AMD EPYC).", "r²SCAN+rVV10 relaxations of the surfaces that products leave behind, in our DFT code, with other functionals' single points (71 atoms): 2,861 s on 16 vCPUs (AMD EPYC).", "HSE06 single points in our DFT code, from r²SCAN+rVV10's states, 2 runs (71 to 96 atoms): 132 to 136 s each on one H200.", "basin hopping on the learned potentials PET-MAD-XS and PET-MAD-S (1.6), 2 runs (96 atoms): 1,921 to 2,176 s each on 16 vCPUs (AMD EPYC).", "random changes to structures, with no calculation: 7 s on 4 vCPUs (AMD EPYC).", "relaxations with a learned potential, and not DFT (96 atoms): 32 s on one shared H100.", "r²SCAN+rVV10 relaxations of a coverage's candidates in our DFT code, with other functionals' single points (96 atoms): 3,859 s on 16 vCPUs (AMD EPYC).", "r²SCAN+rVV10 relaxations of the surfaces that products leave behind, in our DFT code, with other functionals' single points (95 atoms): 1,262 s on 32 vCPUs (AMD EPYC)."]}